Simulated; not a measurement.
{"formula": "Tm2Ru2O7", "space_group": "Fd-3m", "property": "magnetic ordering temperature, exchange couplings and magnons", "method": {"name": "r²SCAN linear response, with a classical Monte Carlo", "program": "Our DFT code and UppASD 6.0.2", "known_error": "On insulators it came within a fifth of the measured ordering temperature for 10 of 16 in our first test, but within a quarter for only 3 of 11 in a second, where it gave 0.5 to 5 times the measured one."}, "notes": ["These values belong to the calculated collinear order, which may well not be the real one, and another order would have others.", "The spins are turned slightly, with all the electrons free to relax, and the energy is mapped on E = −Σ J e·e over pairs of unit vectors, so a positive J favours parallel spins.", "The response is on a k-mesh of 64 points, with 452 empty bands and a smearing of 0.05 eV.", "The model leaves out anisotropy, which can hold a collinear order against a small gain.", "The Curie–Weiss temperature is much rougher than an ordering temperature, and can have the wrong sign where couplings compete.", "A coupling's neighbours are the number of such pairs that an atom of its first site has, on average.", "With the same couplings, quantum spins S would have mean-field and Curie–Weiss temperatures (S + 1)/S times as large as these classical ones.", "The remaining notes are on the crystal's structure and ground state.", "Tm is calculated as trivalent, with its 4f electrons held in the core, so their moment and levels are left out. Its PAW file is pslibrary's, regenerated with an added f projector that was set by agreement with VASP.", "Tm's empty 4f level may really lie below the conduction band, and narrow the gap.", "r²SCAN can choose the wrong magnetic order, or give one to a crystal that really has none."], "caution": "Some of these results are doubtful; see the notes after them.", "values": {"neel_temperature_without_4f_moments_K": null, "mean_field_temperature_without_4f_moments_K": null, "curie_weiss_temperature_without_4f_moments_K": -410, "model_keeps_the_order": false, "magnon_bandwidth_meV": null, "mean_spins_with_what_they_induce_μB": {"Ru": 1.87}, "chief_couplings": [{"pair": "Ru–Ru", "distance_Å": 3.55, "neighbours": 2, "spins": "opposed", "J_meV": -22.7}, {"pair": "Ru–Ru", "distance_Å": 3.55, "neighbours": 4, "spins": "half opposed", "J_meV": -14.0}, {"pair": "Ru–Ru", "distance_Å": 6.15, "neighbours": 12, "spins": "33% opposed", "J_meV": {"from": -0.9, "to": -0.6}}, {"pair": "Ru–Ru", "distance_Å": 7.1, "neighbours": 4, "spins": "opposed", "J_meV": 1.2}, {"pair": "Ru–Ru", "distance_Å": 7.1, "neighbours": 2, "spins": "parallel", "J_meV": 0.8}, {"pair": "Ru–Ru", "distance_Å": 7.1, "neighbours": 6, "spins": "67% opposed", "J_meV": -0.3}]}, "structure": {"origin_choice": 2, "cell": {"a": 10.048}, "sites": [["Tm", "16c", 0, 0, 0], ["Ru", "16d", 0.5, 0.5, 0.5], ["O", "8a", 0.125, 0.125, 0.125], ["O", "48f", 0.4109, 0.125, 0.125]], "relaxed_in": "r²SCAN", "starting_structure": "a calculated one from the Materials Project"}, "ground_state": {"method": "r²SCAN", "program": "our DFT code", "energy_above_hull_meV_per_atom": 0, "magnetic_order_without_4f_moments": "antiferromagnetic", "kind_of_order_is_decided_in_this_method": false}, "notes_on_the_results": {"notes": ["In this calculation it is an insulator. That is judged on a k-mesh, between whose points so narrow a gap may close. The 4f spins of Tm are left out, since those electrons are held in the core. So these results are for the other spins alone. In the real crystal the 4f spins couple to those, which can change the order, its temperature and its magnons, most where the other spins' own couplings are weak.", "All of one atom's couplings add up to: Ru +50.2 meV. In such a sum each counts as positive where it favours this order. The model fades them out between 7 and 14 Å, and each sum is of the faded ones, though the chief couplings are given whole. Pairs that the crystal's symmetry relates have different couplings in this order, which no Heisenberg model on a rigid lattice would give. The couplings are therefore averaged for all but the magnons, and then add up to: Ru +29.6 meV. In the model, parallel spins lie 68 meV per spin above this order, with the structure held.", "Cooled in UppASD, the model ends in another collinear order, 5.7 meV per spin below this order. That gain is 27.9% of the cooled state's energy. In that state the Ru–Ru pairs at 3.55 Å that are opposed in this order have a mean cosine of −0.50, and the Ru–Ru pairs at 3.55 Å that are parallel in this order have a mean cosine of 0.00.", "In a classical Monte Carlo (UppASD) the cooled state orders at 45 K, against 159 K in mean field. Since that state isn't the collinear order that was calculated, neither of its temperatures is given as a value. Couplings from small turns may not hold so far from the calculated order, so they suggest only that turning some spins would lower it.", "The remaining notes are on the crystal's structure and ground state.", "The magnetic order is undecided, since the states that were compared may fill their orbitals differently.", "In its magnetic order, a distortion shifts atoms by up to 0.02 Å, which is averaged out in the structure that is given.", "Without a U, the gap in r²SCAN of a compound with moments on an open d shell can be several times too narrow.", "The ground state leaves out spin–orbit coupling, which is strong on Ru, and can change or remove the moments, and with them the order and any gap."]}, "run_times": {"this_property": ["Our DFT code, r²SCAN single point (44 atoms, 36 k-points, spin-polarised, light settings): 15 s on 16 vCPUs (AMD EPYC).", "Our DFT code, r²SCAN single point with exchange couplings (44 atoms, 64 k-points, spin-polarised): 36 min on 16 vCPUs (AMD EPYC).", "UppASD, classical Heisenberg Monte Carlo temperature scan with the model's ground state and spin waves (8 spins and 744 couplings per cell, supercells of some thousands of spins): 25 s on 16 vCPUs (Intel Xeon).", "Together these used 9.8 vCPU-hours."]}}